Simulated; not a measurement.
{"formula": "CuGa2AsSe2", "space_group": "I-4m2", "property": "lattice thermal conductivity", "of": {"temperature_K": 300}, "method": {"name": "the phonons' Boltzmann equation with three-phonon, four-phonon and isotope scattering, and wave-like tunnelling between branches, on forces from r²SCAN", "program": "The DFT code, phono3py 4.13 and FourPhonon 1.3, with our own scripts for the force constants", "known_error": "In our test of r²SCAN near 300 K on 44 crystals that are bonded in three dimensions, it lay typically 13% above single crystals' measured values and 50% above polycrystals', and one in ten was off by a factor of 2."}, "notes": ["The crystal is taken as perfectly ordered, and any mixing of its elements on one kind of site, as in a solid solution, would usually lower the conductivity, and greatly if their masses differ widely.", "The conductivity is a mean over directions, for the perfect lattice as it is at 0 K, whether or not that survives to this temperature.", "The force constants were fitted to the forces in 156 randomly displaced supercells, without the long-range forces of Born charges, for which the crystal's gap in r²SCAN is too narrow.", "The strongest bonds set the cubic forces' share, which says little of a loosely held atom.", "The carriers' medians are weighted by the heat that each mode carries, and that of the free path needn't be the product of the other two. These medians follow whichever modes still carry the heat, so more scattering can raise them.", "Branches are counted from the lowest at each wavevector.", "The phonons' mesh has 1,734 wavevectors, and a listed mode's share of the heat is that of all its equivalent wavevectors together. The modes nearest Γ also stand for the longer waves that the mesh misses, so their shares, and those of the lowest frequencies, depend on the mesh.", "Tunnelling between branches is in the conductivity, and is left out of the shares of the heat and of the medians.", "The grains' walls are taken to scatter every phonon. The values by axis within one grain have the bulk crystal's tunnelling.", "Wavevectors q are in the reciprocal axes of the conventional cell.", "The remaining notes are on the crystal's structure and ground state.", "r²SCAN puts Cu's and Ag's filled d levels too high, so such a compound's gap is typically 0.6 to 1.1 eV too narrow, and can close."], "structure": {"cell": {"a": 3.963, "c": 16.921}, "sites": [["Cu", "2a", 0, 0, 0], ["Ga", "4e", 0, 0, 0.3337], ["As", "2c", 0, 0.5, 0.25], ["Se", "4f", 0, 0.5, 0.5803]], "relaxed_in": "r²SCAN", "starting_structure": "a calculated one, made by putting other elements into a structure from the Materials Project or the Crystallography Open Database and relaxing it with the learned potential PET-OMat"}, "values": {"conductivity_W_per_m_K": 9.6, "conductivity_by_axis_W_per_m_K": {"a": 11, "b": 11, "c": 7.2}, "isotopically_pure_conductivity_W_per_m_K": 9.7, "conductivity_in_100_nm_grains_W_per_m_K": 4.4, "conductivity_by_axis_within_one_100_nm_grain_W_per_m_K": {"a": 5.4, "b": 5.4, "c": 2.6}, "frequency_below_which_heat_is_carried_in_100_nm_grains_cm-1": {"50%": 65, "90%": 113}, "percent_of_heat_by_the_lowest_three_branches_in_100_nm_grains": 55, "lattice_thermal_diffusivity_mm2_per_s": 5.4, "isochoric_heat_capacity_MJ_per_m3_K": 1.76, "heat_carriers": {"median_free_path_nm": 130, "median_speed_km_per_s": 2.3, "median_lifetime_ps": 41, "percent_of_heat_capacity_that_carries_half_the_heat": 0.56}, "frequency_below_which_heat_is_carried_cm-1": {"50%": 38, "90%": 93}, "percent_of_heat_by_frequency_cm-1": {"0 to 20": 20, "20 to 40": 33, "40 to 60": 16, "60 to 80": 14, "80 to 100": 8, "100 to 120": 3, "over 120": 4}, "percent_of_heat_by_branch": {"1": 29, "2": 25, "3": 22, "4": 7, "5": 5, "6": 4, "7 to 18": 9}, "modes_that_carry_the_most_heat": [{"branch": 3, "at": "q = (1/17, 0, 0)", "equivalent_wavevectors": 4, "frequency_cm-1": 24, "speed_km_per_s": 4.7, "lifetime_ps": 220, "percent_of_heat": 6.0}, {"branch": 1, "at": "q = (1/17, 0, 0)", "equivalent_wavevectors": 4, "frequency_cm-1": 10, "speed_km_per_s": 2.0, "lifetime_ps": 940, "percent_of_heat": 4.5}, {"branch": 1, "at": "q = (1/17, 0, 1/3)", "equivalent_wavevectors": 8, "frequency_cm-1": 18, "speed_km_per_s": 2.2, "lifetime_ps": 320, "percent_of_heat": 4.1}, {"branch": 2, "at": "q = (1/17, 0, 1/3)", "equivalent_wavevectors": 8, "frequency_cm-1": 20, "speed_km_per_s": 2.4, "lifetime_ps": 220, "percent_of_heat": 3.4}, {"branch": 2, "at": "q = (1/17, 0, 0)", "equivalent_wavevectors": 4, "frequency_cm-1": 14, "speed_km_per_s": 2.9, "lifetime_ps": 290, "percent_of_heat": 2.9}, {"branch": 3, "at": "q = (1/17, 0, 1/3)", "equivalent_wavevectors": 8, "frequency_cm-1": 39, "speed_km_per_s": 4.7, "lifetime_ps": 47, "percent_of_heat": 2.7}, {"branch": 1, "at": "q = (1/17, 1/17, 1/3)", "equivalent_wavevectors": 8, "frequency_cm-1": 18, "speed_km_per_s": 1.9, "lifetime_ps": 330, "percent_of_heat": 2.7}, {"branch": 3, "at": "q = (1/17, 1/17, 0)", "equivalent_wavevectors": 4, "frequency_cm-1": 31, "speed_km_per_s": 4.3, "lifetime_ps": 100, "percent_of_heat": 2.1}], "heat_capacity_weighted_anharmonic_linewidth_percent_of_frequency": 1.5, "cubic_forces_at_classical_thermal_displacements_percent_of_harmonic": 19, "four_phonon_percent_of_heat_carrying_phonons_scattering": 13, "tunnelling_percent_of_conductivity": 1}, "ground_state": {"method": "r²SCAN", "program": "dft", "energy_above_hull_meV_per_atom": 12, "magnetic_order": "none"}, "notes_on_the_results": {"notes": ["The conductivity would be 16% higher without four-phonon scattering, and 1% lower in the relaxation-time approximation.", "Our own correction for the longest sound waves, which phono3py's mesh samples poorly, gives 14% of the conductivity.", "By the fitted force constants, the lowest optical mode at Γ is 61 cm⁻¹, moving the atoms mostly perpendicular to c, with 42% of its kinetic energy on Cu, 29% on Se, 17% on Ga and 12% on As; and the lowest mode of the waves that double the cell, at the zone-boundary point q = (0, 0, 1), is 46 cm⁻¹, moving the atoms mostly perpendicular to c, with 31% of its kinetic energy on Ga, 25% on Se, 22% on As and 21% on Cu.", "A separate calculation of its harmonic spectrum, by frozen waves, found no imaginary mode at its own wavevectors."]}, "run_times": {"this_property": ["Drawing of randomly displaced supercells: 1 s on 4 vCPUs (AMD EPYC).", "r²SCAN single point, 160 runs: from 10 s (18 atoms, 45 k-points) to 53 s (30 atoms, 42 k-points) on 16 vCPUs, summing to 60 min.", "phono3py and FourPhonon, phonon Boltzmann transport with three-phonon scattering and randomly sampled four-phonon processes, after a fit of force constants to given forces (6 atoms, 1,734 three-phonon q-points): 3.1 min on 16 vCPUs (AMD EPYC).", "Together these used 17 vCPU-hours."]}}